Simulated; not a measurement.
{"film": "amorphous Si₂N₂O", "guest": "Pb", "method": "Plane-wave PAW DFT in our DFT code, at Γ, in fixed periodic cells with one added atom of the guest. Many starts were proposed by a learned potential, and r²SCAN found every structure here, with a cutoff of 330 eV, coarse grids and a held total spin. Energies are single points at those structures, with a free spin and the program's search for lower electronic states, in r²SCAN, r²SCAN+rVV10 and PBEsol at 570 eV, and in HSE06 and DD-PBE0 at 510 eV. (The cutoffs are smooth, and the program's warnings quote their upper ends, 10% higher.) Another method may prefer another site, spin or path than r²SCAN's. DD-PBE0 is PBE0 with 1/ε∞ of exact exchange, here 0.3. A full shell with a wide gap was tested for a magnetic state only in r²SCAN. There is no spin–orbit coupling, and no thermal or zero-point term. A cell's highest filled and lowest empty Kohn–Sham levels are given where they lie at the guest, shifted for its images, which can put them outside the gap.", "cells": "The film is modelled by 6 periodic cells, with no surface, which were chosen from 32 for a low energy, a wide gap and few dangling bonds. First the learned potential PET-MAD-S 1.6 quenched 1 from the melt at a median rate of about 60 K/ps, with springs to keep hot anions from pairing; learned NEP potentials quenched 5 from the melt at a median rate of about 4 K/ps and a chosen density, with springs against gas molecules, and the learned PET-MAD-S 1.6 annealed those. r²SCAN, in an earlier build of our DFT code, then aged each by keeping whichever of over 100 local disturbances lowered it, and r²SCAN+rVV10 relaxed it to zero stress. This record uses 3 of them.", "check_against_measurements": "We found no measured energy of solution or charge level to check these against. Ten ions' bonds in silica, two silicate glasses and As₂Se₃ were a mean of 3.7% from those in X-ray absorption, and mostly too long, which missed our mark of 3%. The measured ions have compensating charges nearby, which these lack, and six are in a glass of another composition.", "known_errors": "Cells scatter by a median 0.14 eV, and in 10 trials another seed's first search moved the stablest energy by a mean of 0.15 eV (each about 6% of a typical one), and at worst by 0.65 eV. In cells four times as large, 9 energies at charge +1 moved by a mean of 0.02 eV (about 1%), 16 at +2 by 0.10 eV (2%), and 10 at higher charges by 0.25 eV (5%), and at worst by 0.53 eV. About a tenth of charged sites have a potential that is centred away from the guest, and can be further off. VASP's r²SCAN, at the same structures, differed from 21 energies of solution by a mean of 0.04 eV (1.5%). A search twice as hard found a site over 0.1 eV lower for 16 of 81 charges, and ended that much higher for 3. Real films have rarer and deeper sites, and other defects, than a few small cells do, and their density may differ.", "film_alone": {"atoms_in_a_cell": {"N": 44, "O": 22, "Si": 44}, "density_g_per_cm3": 2.84, "r²SCAN_permittivity_at_Γ_as_a_median_of_three_cells": {"static": 6.3, "optical": 3.3}, "gap_at_Γ_eV": {"r²SCAN": 3.74, "r²SCAN+rVV10": 3.68, "PBEsol": 3.19, "HSE06": 4.68, "DD-PBE0": 5.89}, "flaws_summed_over_these_cells": {"O with 3 bonds": 1, "Si with 5 bonds": 1, "N with 4 bonds": 1, "N with 2 bonds": 1}}, "definitions": "An energy of solution is that of moving one atom from its own crystal (fcc Pb, relaxed in each semilocal method on a dense mesh), or from the vacuum, to the lowest site found in a cell. Any electrons go to or from the middle of that method's gap. A real contact sets another Fermi level, and each eV higher adds the charge × 1 eV, so a negative energy needn't mean that the metal dissolves. A charge is the whole cell's, and needn't be the guest's oxidation state. Its images are corrected by Kumagai and Oba's scheme. Charges from 0 to +3 were tried. A learned potential relaxed over 100 starts in a cell, in its voids and its bonds, and at each charge r²SCAN relaxed the lowest few and some others. The guest replaces no atom, so a slow reaction with the film could end lower. A charge has values only if r²SCAN leaves no loose electron, hole or spin in the film in at least half of the cells, though the film's own bonds may take up or give a pair of electrons. A level under 0 or over the gap lies in a band. Two of the film's atoms count as bonded up to 0.33 Å over their covalent radii's sum, unless both are Si, Ge, B or P and they share two or more N, O or C neighbours. A bond is listed as broken or made only if their distance also changes by over 0.5 Å, and a metal's contacts with metals, Si or Ge aren't listed.", "stablest_charge_at_mid-gap": {"r²SCAN": "0", "r²SCAN+rVV10": "0", "PBEsol": "0", "HSE06": "0", "DD-PBE0": "0"}, "its_mean_energy_of_solution_eV": {"from_its_crystal": {"r²SCAN": 1.44, "r²SCAN+rVV10": 1.19, "PBEsol": 1.41}, "from_the_free_atom": {"r²SCAN": -1.38, "r²SCAN+rVV10": -1.91, "PBEsol": -1.93, "HSE06": -1.04, "DD-PBE0": -1.02}}, "references'_moments_μB": {"the_free_atom": 2.0}, "mean_charge_levels_over_the_valence_edge_eV": {"r²SCAN": {"+2/0": 1.28}, "r²SCAN+rVV10": {"+2/0": 1.27}, "PBEsol": {"+2/0": 1.1}, "HSE06": {"+2/0": 1.94}, "DD-PBE0": {"+2/0": 2.59}}, "methods_agree_on": {"the_stablest_charge": true, "the_sign_from_its_crystal": true, "the_sign_from_the_free_atom": true}, "by_charge": {"0": {"mean_from_its_crystal_eV": {"r²SCAN": 1.44, "r²SCAN+rVV10": 1.19, "PBEsol": 1.41}, "mean_from_the_free_atom_eV": {"r²SCAN": -1.38, "r²SCAN+rVV10": -1.91, "PBEsol": -1.93, "HSE06": -1.04, "DD-PBE0": -1.02}, "r²SCAN_lowest_sites": {"cell 1": {"from_its_crystal_eV": 2.19, "film's_bonds_changed": "none", "neighbours_Å": "O 2.33, O 2.57, Si 2.71", "guest's_Bader_charge_e": 0.93, "cell's_moment_μB": 0, "highest_filled_level": {"over_the_film's_valence_edge_eV": 1.6, "share_on_the_guest": 0.3}, "lowest_empty_level": {"over_the_film's_valence_edge_eV": 3.89, "share_on_the_guest": 0.47}, "atoms_within_3.6_Å_of_the_guest_xyz": "O -1.57 1.59 0.65; O 0.04 2.24 -1.26; Si -0.29 1.83 1.98; O 0.65 -2.28 -1.73; O -0.82 -2.54 1.73; Si 0.78 3.10 -0.04; N -3.10 -0.52 0.70; N 2.30 2.34 0.14; Si -3.11 1.19 0.68; N -2.10 -2.63 -0.74; N -2.71 -0.45 -2.10"}, "cell 2": {"from_its_crystal_eV": 0.92, "film's_bonds_changed": {"broken": {"Si–N": 1, "Si–O": 3}, "made": {"Si–N": 1, "Si–Si": 1}}, "neighbours_Å": "O 2.18, N 2.33, O 2.40", "cell's_moment_μB": 0, "atoms_within_3.6_Å_of_the_guest_xyz": "O -0.30 -1.54 1.52; N 1.80 -1.36 -0.61; O -0.26 -0.18 -2.38; N -1.44 2.55 -0.35; O 1.88 2.34 0.59; N 2.20 1.20 -1.81; Si 2.57 -0.52 -1.78; N -2.98 0.08 -1.18; O 2.51 -0.86 1.92; N 0.01 2.40 2.32; Si 2.87 -1.78 0.63; Si -2.91 1.75 -0.83; Si -1.16 3.09 1.26; Si 0.31 -1.30 -3.30"}, "cell 3": {"from_its_crystal_eV": 1.2, "film's_bonds_changed": {"broken": {"Si–N": 4, "Si–O": 1}, "made": {"Si–N": 3, "Si–O": 1, "Si–Si": 1}}, "neighbours_Å": "N 2.37, N 2.40, N 2.42, N 2.66, N 2.70", "guest's_Bader_charge_e": 1.22, "cell's_moment_μB": 0, "highest_filled_level": {"over_the_film's_valence_edge_eV": -0.8, "share_on_the_guest": 0.05}, "atoms_within_3.6_Å_of_the_guest_xyz": "N -1.03 1.16 -1.80; N 1.23 2.05 -0.10; N 1.59 -0.85 -1.61; N -0.62 1.00 2.38; N -2.59 0.67 0.33; Si -2.15 1.89 -0.84; Si -2.26 0.93 2.00; N 0.89 -1.52 2.69; Si 1.09 0.23 -3.03; Si 3.13 -0.81 -0.73; Si 0.33 3.40 0.36; O 1.51 -3.10 0.15; Si 0.28 -0.10 3.45; Si 1.86 -2.46 1.61; Si 2.88 1.99 0.23; N -1.38 3.23 0.03; Si 1.05 -2.17 -2.60; N 3.13 -1.36 0.97"}}}, "+1": {"mean_from_its_crystal_eV": {"r²SCAN": 2.27, "r²SCAN+rVV10": 1.99, "PBEsol": 2.32}, "mean_from_the_free_atom_eV": {"r²SCAN": -0.55, "r²SCAN+rVV10": -1.11, "PBEsol": -1.03, "HSE06": -0.34, "DD-PBE0": -0.38}, "r²SCAN_lowest_sites": {"cell 1": {"from_its_crystal_eV": 2.11, "charge_correction_in_that_eV": 0.29, "film's_bonds_changed": "none", "neighbours_Å": "O 2.48, O 2.51, O 2.53", "guest's_Bader_charge_e": 0.89, "cell's_moment_μB": 1.0, "guest's_Hirshfeld_moment_μB": 0.61, "highest_filled_level": {"over_the_film's_valence_edge_eV": 1.89, "share_on_the_guest": 0.57}, "lowest_empty_level": {"over_the_film's_valence_edge_eV": 3.26, "share_on_the_guest": 0.47}, "atoms_within_3.6_Å_of_the_guest_xyz": "O -1.50 1.36 1.42; O 0.39 -2.17 -1.20; O -0.28 2.43 -0.68; O 1.84 0.62 -2.44; N 1.97 2.48 0.74; Si -1.12 -2.74 -1.56; Si 0.48 3.29 0.51; N -2.97 -0.32 -1.57; N 3.38 0.16 -0.03; N -2.35 -2.49 -0.22; O -1.06 -2.41 2.25; Si -0.77 2.11 2.70; Si 3.09 1.26 1.28; N -3.35 -0.40 1.23"}, "cell 2": {"from_its_crystal_eV": 1.82, "charge_correction_in_that_eV": 0.38, "film's_bonds_changed": {"broken": {"Si–O": 2}}, "neighbours_Å": "O 2.16, N 2.57, O 2.65", "guest's_Bader_charge_e": 1.43, "cell's_moment_μB": 1.0, "guest's_Hirshfeld_moment_μB": 0.01, "atoms_within_3.6_Å_of_the_guest_xyz": "O 0.06 -0.50 -2.10; N -1.42 2.15 -0.04; O 0.46 -2.25 1.31; O 1.83 1.94 0.82; N 2.38 0.96 -1.58; N 2.86 -1.45 -0.19; N -3.09 -0.23 -0.92; Si 2.15 -2.22 1.16; N 0.03 2.04 2.61; Si -2.97 1.42 -0.53; Si -1.19 2.74 1.60; Si 2.81 -0.73 -1.76; Si 0.50 -1.76 -2.98"}, "cell 3": {"from_its_crystal_eV": 2.87, "charge_correction_in_that_eV": 0.27, "film's_bonds_changed": "none", "neighbours_Å": "N 2.51", "guest's_Bader_charge_e": 0.78, "cell's_moment_μB": 1.0, "guest's_Hirshfeld_moment_μB": 0.61, "highest_filled_level": {"over_the_film's_valence_edge_eV": 0.6, "share_on_the_guest": 0.58}, "lowest_empty_level": {"over_the_film's_valence_edge_eV": 1.61, "share_on_the_guest": 0.52}, "atoms_within_3.6_Å_of_the_guest_xyz": "N -0.66 2.42 0.11; N -1.07 -2.66 0.41; O 2.68 -1.27 0.34; O 1.73 -1.84 -1.76; N 2.70 0.86 -1.42; O -0.70 -2.13 -2.36; Si -1.71 -2.52 -1.16; N -1.59 1.30 2.58; Si -0.75 2.59 1.91; Si 2.24 -0.45 -2.44; N -0.16 -1.36 3.09; Si -2.32 2.41 -0.61; Si -1.15 -2.45 2.16; Si 0.67 3.46 -0.51"}}}, "+2": {"mean_from_its_crystal_eV": {"r²SCAN": 2.62, "r²SCAN+rVV10": 2.34, "PBEsol": 2.39}, "mean_from_the_free_atom_eV": {"r²SCAN": -0.19, "r²SCAN+rVV10": -0.76, "PBEsol": -0.95, "HSE06": -0.24, "DD-PBE0": -0.31}, "r²SCAN_lowest_sites": {"cell 1": {"from_its_crystal_eV": 2.45, "charge_correction_in_that_eV": 1.1, "film's_bonds_changed": "none", "neighbours_Å": "O 2.51, O 2.60, N 2.69, N 2.69", "guest's_Bader_charge_e": 1.42, "cell's_moment_μB": 0, "lowest_empty_level": {"over_the_film's_valence_edge_eV": 2.28, "share_on_the_guest": 0.49}, "atoms_within_3.6_Å_of_the_guest_xyz": "O 1.71 -0.41 -1.79; O 0.89 -2.44 -0.13; N 0.18 2.64 -0.47; N 1.58 1.39 1.68; O -2.07 -1.69 -0.57; O -0.51 0.03 2.93; O -0.29 -2.20 2.02; N -2.72 -0.55 1.64; Si -1.47 -1.28 2.63; Si 0.84 2.95 1.20; N -2.12 2.34 0.95; N -0.89 -1.30 -2.93; Si 0.82 -1.08 -3.04; Si -1.59 2.96 -0.62; Si 0.94 0.74 3.23; Si 3.20 1.14 0.79; N 3.45 -0.56 0.47; Si -3.42 -0.93 0.06; Si 0.25 -3.42 1.09"}, "cell 2": {"from_its_crystal_eV": 1.81, "charge_correction_in_that_eV": 1.12, "film's_bonds_changed": "none", "neighbours_Å": "O 2.26, O 2.50, N 2.60", "guest's_Bader_charge_e": 1.46, "cell's_moment_μB": 0, "lowest_empty_level": {"over_the_film's_valence_edge_eV": 2.02, "share_on_the_guest": 0.52}, "atoms_within_3.6_Å_of_the_guest_xyz": "O 0.72 -0.57 -2.07; O 0.58 -2.18 1.09; N -1.27 2.25 -0.26; O 1.96 1.94 0.66; N -2.91 -0.17 -1.13; N 0.14 2.13 2.39; N 2.92 -1.33 -0.43; Si 2.28 -2.14 0.92; Si -2.81 1.50 -0.76; Si -1.05 2.85 1.37; N 2.52 1.23 -1.84; Si 2.69 -0.58 -2.00; O 2.65 -1.09 2.09; N -2.76 -1.56 1.64"}, "cell 3": {"from_its_crystal_eV": 3.61, "charge_correction_in_that_eV": 1.08, "film's_bonds_changed": "none", "neighbours_Å": "N 2.31, N 2.42, N 2.59, N 2.74", "guest's_Bader_charge_e": 1.22, "cell's_moment_μB": 0, "highest_filled_level": {"over_the_film's_valence_edge_eV": -1.94, "share_on_the_guest": 0.01}, "lowest_empty_level": {"over_the_film's_valence_edge_eV": 1.33, "share_on_the_guest": 0.4}, "atoms_within_3.6_Å_of_the_guest_xyz": "N -2.31 -0.10 0.11; N -0.23 1.29 2.04; N 0.62 2.49 -0.37; N 0.24 -2.73 -0.07; N -1.69 1.25 -2.09; Si -1.02 2.55 -1.14; Si -2.56 -0.21 -1.54; Si 0.20 -2.49 1.70; Si -0.38 -2.56 -1.66; Si 0.58 2.67 1.41; O -1.24 -1.91 2.11; N 1.17 -1.33 2.59; Si 0.37 0.13 3.20; N -1.91 -1.78 -2.05; O -1.99 2.79 0.13; O 0.59 -2.02 -2.83"}}}}, "charges_with_no_value": {"+3": "In r²SCAN a hole lies in the film, or in a new bond between its anions, in most or all of the cells."}, "doubts": ["Some of these results are doubtful; see the notes after them."], "notes_on_the_results": {"doubts": ["No lower charge than the stablest was tried.", "At charge 0 in cell 2, the guest binds to or undoes a flaw of the cell's own (O with 3 bonds, Si with 5 bonds), which may hold some of the charge, and may be rarer in a real film.", "At charge 0 in cell 2, the film ends 0.26 eV lower in r²SCAN once the guest is taken out again, and that gain isn't counted.", "At charge 0 in cell 3, the guest binds to or undoes a flaw of the cell's own (N with 2 bonds, N with 4 bonds), which may hold some of the charge, and may be rarer in a real film.", "At charge 0, the cells' sites rank quite differently in PBEsol than in r²SCAN, so the mean there is probably too high, and its levels unsure.", "At charge +1 in cell 2, in r²SCAN, r²SCAN+rVV10, PBEsol, HSE06 and DD-PBE0, much of the spin lies in the film, away from the guest.", "At charge +1 in cell 2, the program questions the state or energy in r²SCAN, r²SCAN+rVV10 and PBEsol (unconfirmed_state).", "At charge +1 in cell 2, the guest binds to or undoes a flaw of the cell's own (O with 3 bonds, Si with 5 bonds), which may hold some of the charge, and may be rarer in a real film.", "At charge +2 in cell 3, the guest binds to or undoes a flaw of the cell's own (N with 2 bonds), which may hold some of the charge, and may be rarer in a real film."]}, "run_times": ["the guest's starting places, by geometry alone, 3 runs: 9 to 18 s each on 4 vCPUs (AMD EPYC 9755).", "relaxations with a learned potential, and not DFT, 24 runs (111 atoms): 4 to 25 s each on one shared H100.", "relaxations at each charge, in r²SCAN at the searches' cutoff, in our DFT code, 3 runs (111 atoms): 76 to 99 s each on one H100.", "single points in r²SCAN, then r²SCAN+rVV10, then PBEsol, with the search for lower states, in our DFT code, 12 runs (110 to 111 atoms): 54 to 500 s each on 8 vCPUs (AMD EPYC, AMD EPYC 9755).", "single points in HSE06, then DD-PBE0, with the search for lower states, in our DFT code, 3 runs (110 atoms): 12 to 15 s each on one H200.", "single points in HSE06, then DD-PBE0, with the search for lower states, in our DFT code, 9 runs (111 atoms): 14 to 58 s each on one H100.", "relaxations of the film with the guest taken out, in r²SCAN at the searches' cutoff, in our DFT code, 3 runs (110 atoms): 176 to 414 s each on 4 vCPUs (AMD EPYC 9755).", "single points in r²SCAN, with the search for lower states, in our DFT code, 2 runs (110 atoms): 50 to 60 s each on 8 vCPUs (AMD EPYC 9755).", "relaxations at each charge, in r²SCAN at the searches' cutoff, in our DFT code (111 atoms): 194 s on 4 vCPUs (AMD EPYC 9755).", "the free atom in r²SCAN, in our DFT code (1 atoms): 520 s on 8 vCPUs (AMD EPYC).", "the free atom in r²SCAN+rVV10, in our DFT code (1 atoms): 533 s on 8 vCPUs (AMD EPYC).", "the free atom in PBEsol, in our DFT code (1 atoms): 472 s on 8 vCPUs (AMD EPYC).", "the free atom in HSE06, in our DFT code (1 atoms): 110 s on 8 vCPUs (AMD EPYC).", "the free atom in DD-PBE0, in our DFT code (1 atoms): 103 s on 8 vCPUs (AMD EPYC).", "the guest's own crystal, relaxed in r²SCAN, in our DFT code (1 atoms): 16 s on 8 vCPUs (AMD EPYC).", "the guest's own crystal, relaxed in r²SCAN+rVV10, in our DFT code (1 atoms): 16 s on 8 vCPUs (AMD EPYC).", "the guest's own crystal, relaxed in PBEsol, in our DFT code (1 atoms): 12 s on 8 vCPUs (AMD EPYC)."]}